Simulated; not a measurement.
{"property": "adsorption energy", "adsorbate": "Cr(CO)6", "adsorbate_name": "hexacarbonylchromium", "adsorbate_formula": "C6CrO6", "surface": "bare TiN(100)", "series": ["Adsorption of the metal carbonyls on bare TiN(100), changing the metal", "Adsorption of Cr(CO)6 on the metals, nitrides and oxides that meet in selective deposition, changing the surface"], "definition": "The energy of the slab with one adsorbate, less those of the relaxed clean slab and the free adsorbate, so that a negative one means binding. It has no zero-point, thermal or spin–orbit term.", "method": "Plane-wave PAW DFT, with a dipole correction and Gaussian smearing of 0.2 eV, extrapolated to none. r²SCAN+rVV10 relaxed the slabs at a cutoff of 570 eV with a shifted 2×2 mesh, and their energies are single points with a Γ-centred 3×3 mesh. rev-vdW-DF2 and vdW-DF2 each relaxed the lowest structure and its references again, with no search of its own (so a looser form may be lower in it) and with the slab scaled to its own lattice, at 510 eV (570 for vdW-DF2). The free adsorbate is in a box, at Γ with 0.01 eV of smearing, relaxed from a conformer that the learned potential OrbMol chose. The DFT code's cutoffs are the middle of a smooth edge, and its single points have its search for lower electronic states. The slab's runs have no spin, and that with the adsorbate was tested for a magnetic state.", "slab": "The slab was cut from the bulk crystal, with 4 atomic layers. The lowest 2 are held at the bulk's places. Its cell has 52 Ti and 52 N, and one adsorbate on one side, which is 0.86 per nm².", "search": "The learned potential PET-MAD with D3 and another learned potential proposed poses from 240 starts and 64 further moves. DFT took a few steps in 10 trials, and went on to relax 3. The search was for the whole molecule, and didn't look for its reactions, whose products may lie much lower. Starts were put in contact, so a barrier may lie between the gas and a structure here.", "known_errors": "Against 5 measured energies of small molecules on RuO₂, IrO₂ and TiN, r²SCAN+rVV10 failed our check. It missed them by 0.47 eV on average (41% of their mean), mostly binding too strongly. The other methods' errors in the energies were 31% in rev-vdW-DF2, 17% in vdW-DF2 and 36% in RPBE. None of those adsorbates had Cr. Against the RPA on its own structures, on Cu, Ru, Mo and TiN, r²SCAN+rVV10 bound molecules more strongly by 0.42 eV on average (44%, in 38 cases), and atoms and radicals by 0.45 eV (12%, in 17). rev-vdW-DF2 did so by 21% and 13%. In 70 random cases, two searches that were at least as thorough as this one differed by over 0.05 eV in five (by up to 1.2 eV, or about 50%), and in a sixth only one of them found a minimum with the molecule whole. So a lower structure is missed in a few per cent or more. In 25 cases, 1.3 to 2 times the area moved the energy by 0.02 eV on average (1%), and 0.19 at most. On ten metallic faces two more held layers moved CO's and O's energies by 0.06 eV on average (2%), and by 0.13 at most. ", "adsorption_energy_eV": {"r²SCAN+rVV10": -1.76, "rev-vdW-DF2": -1.21, "vdW-DF2": -0.91}, "agreement": "The 3 functionals agree on the sign. They span 0.85 eV, or 48% of r²SCAN+rVV10's value.", "log10_of_the_desorption_rate_per_s": {"about": "Only an estimate, which takes the binding energy for the barrier. Its prefactor of 1e16 per second is assumed, and could be off by two or three powers of ten. Each 0.1 eV of error in the energy is about another, and r²SCAN+rVV10 mostly binds too strongly, so the true rate is probably higher, and may lie outside the range. A reaction may come first.", "150 °C": {"r²SCAN+rVV10": -5, "range_over_the_functionals": [-5, 5]}, "300 °C": {"r²SCAN+rVV10": 1, "range_over_the_functionals": [1, 8]}}, "in_r²SCAN+rVV10": {"geometry": {"about": "A bond here is a distance within 0.4 Å of the sum of two covalent radii, or 0.3 Å with H.", "binding": "1 of its C is bonded to 1 Ti of the surface; 4 of its O are each bonded to 1 Ti of the surface.", "bonds_to_the_surface": {"adsorbate C (which had bonds to 1 Cr and 1 O) to surface Ti (which had 5 N among its neighbours)": {"ang": [2.11], "bond_index_ICOBI": [0.66]}, "adsorbate O (which had bonds to 1 C) to surface Ti (which had 5 N among its neighbours)": {"ang": [2.13, 2.25, 2.48, 2.48], "bond_index_ICOBI": [0.34, 0.21, 0.14, 0.14]}}, "height_of_its_lowest_C_over_the_outermost_N_and_Ti_ang": 1.92, "its_most_changed_bonds_free_and_adsorbed_ang": {"Cr–C": [[1.895, 2.116], [1.895, 1.821], [1.895, 1.86], [1.895, 1.86]], "C–O": [[1.142, 1.233], [1.142, 1.179], [1.142, 1.168], [1.142, 1.168]]}, "angles_free_and_adsorbed_deg": {"at its bonded C": [[179.9], [126.6]]}, "largest_move_in_the_slab_but_for_H_ang": {"Ti": 0.25}, "shortest_distance_to_its_periodic_images_ang": 6.8}, "parts_of_the_energy_eV": {"straining_the_slab": 0.9, "straining_the_adsorbate": 2.04, "joining_the_two_in_those_shapes": -4.7}, "rVV10's_term_within_the_whole_eV": -0.71, "bader_charges_e": {"net_on_the_adsorbate's_atoms": -1.32, "at_its_closest_bonds_before_and_after": {"adsorbate C (which had bonds to 1 Cr and 1 O)": [0.97, 0.47], "adsorbate O (which had bonds to 1 C)": [-1.18, -1.26], "surface Ti (which had 5 N among its neighbours)": [1.84, 1.85]}}, "dipole_of_the_free_adsorbate_debye": 0.0, "work_function_clean_and_covered_eV": [2.78, 3.93], "d_band_centre_of_the_clean_site_from_the_fermi_level_eV": {"Ti": 0.83}, "other_relaxed_structures": [{"binding": "4 of its O are each bonded to 1 Ti of the surface; 1 of its C is bonded to 1 N and 1 Ti of the surface.", "closest_bonds": ["adsorbate O (which had bonds to 1 C) to surface Ti (which had 5 N among its neighbours), 1.99 Å", "adsorbate C (which had bonds to 1 Cr and 1 O) to surface N (which had bonds to 5 Ti), 1.38 Å"], "energy_from_the_same_zero_eV": -1.35}], "structure": {"about": "In Å, from the slab's nearest atom, with z along the outward normal.", "cell_ang": [[10.77, 0.0, 0.0], [0.0, 10.77, 0.0], [0.0, 0.0, 27.0]], "adsorbate": ["Cr -0.15 -0.23 3.28", "C 1.41 -1.12 2.80", "O 2.32 -1.64 2.28", "C -0.71 -1.06 4.86", "O -1.06 -1.58 5.82", "C -1.58 0.87 2.81", "O -2.41 1.50 2.28", "C -1.05 -1.58 2.45", "O -1.67 -2.51 2.06", "C 0.70 1.05 4.42", "O 1.21 1.81 5.10", "C 0.66 0.99 1.75", "O 1.34 2.00 1.90"], "nearest_atoms_of_the_slab": ["Ti 0.00 0.00 0.00", "Ti 1.67 2.49 -0.15", "Ti -1.68 -2.53 -0.19", "Ti 2.48 -1.72 -0.19", "Ti -2.53 1.63 -0.19", "N -0.48 2.09 -0.20", "N 2.12 0.36 -0.20", "N -2.11 -0.44 -0.13", "N 0.41 -2.12 -0.13", "N -1.26 -4.60 -0.13", "N -3.76 -2.94 -0.12", "N 1.22 4.53 -0.10", "N 3.72 2.87 -0.10", "N -4.58 1.21 -0.11", "N 2.88 -3.77 -0.11", "N 4.55 -1.28 -0.11", "N -2.93 3.71 -0.11", "Ti -0.85 4.11 -0.26", "Ti 4.13 0.79 -0.25", "Ti 0.80 -4.19 -0.25", "Ti -4.17 -0.86 -0.25", "Ti -3.33 -5.00 -0.25"]}}, "as_the_other_functionals_relaxed_it": {"rev-vdW-DF2": {"lattice_longer_by_percent": 0.1, "bond_from_its_C_to_Ti_ang": 2.14}, "vdW-DF2": {"lattice_longer_by_percent": 2.5, "binding": "1 of its C is bonded to 1 Ti of the surface; 3 of its O are each bonded to 1 Ti of the surface.", "bond_from_its_C_to_Ti_ang": 2.2}}, "orbital_levels_from_the_vacuum_eV": {"about": "An empty level within 1.2 eV of the vacuum is left out.", "r²SCAN+rVV10": {"free_adsorbate": {"highest_filled": -6.6, "lowest_empty": -2.26}}}, "runs_below": "They are those on the slab with its adsorbate, and any that ran out of memory. The references' had like inputs, and are left out with their warnings. The first steps were stopped after six on purpose, which the DFT code can call a failure.", "run_times": ["relaxations with a learned potential, and not DFT (117 atoms): 49 s on one shared H100.", "search for poses with the learned potential PET-MAD-S 1.6.0 and D3 (117 atoms): 789 s on 16 vCPUs (Intel Xeon).", "r²SCAN+rVV10 first steps from several poses in the DFT code, 3 runs (117 atoms): 384 to 967 s each on 8 vCPUs (AMD EPYC, Intel Xeon).", "r²SCAN+rVV10 relaxation, 3 runs (117 atoms): 81 to 404 s each on 8 vCPUs (AMD EPYC).", "r²SCAN+rVV10 single point, 2 runs (117 atoms): 215 to 988 s each on 16 vCPUs (AMD EPYC).", "run in the DFT code that needed more memory: 362 s on 8 vCPUs (AMD EPYC).", "rev-vdW-DF2 relaxation (117 atoms): 685 s on 8 vCPUs (Intel Xeon).", "rev-vdW-DF2 single point (117 atoms): 83 s on 16 vCPUs (AMD EPYC).", "vdW-DF2 relaxation (117 atoms): 699 s on 8 vCPUs (AMD EPYC).", "vdW-DF2 single point (117 atoms): 84 s on 16 vCPUs (AMD EPYC)."]}